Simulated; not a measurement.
{"formula": "Ba8Au3Si43", "space_group": "R32", "property": "Mössbauer parameters", "of": {"nucleus": "197Au"}, "method": {"name": "r²SCAN", "program": "dft", "known_error": "Those of linear gold(I) were 11 to 38% too small, and those of square-planar gold(III) up to 1.9 mm/s off, most of all where the measured one is near zero."}, "notes": ["Spin–orbit coupling is left out, which can move the gradients at and beside Au. In our tests it moved some heavy elements' by next to nothing, and Bi's in Bi₂Se₃ by over half.", "The line was fitted to shifts from −1.47 to +2.45 mm/s, so one outside that range may be further off."], "structure": {"cell": {"a": 14.726, "c": 18.016}, "sites": [["Ba", "6c", 0, 0, 0.2496], ["Ba", "9d", 0.2382, 0, 0], ["Ba", "9e", 0.7381, 0, 0.5], ["Au", "9d", 0.7511, 0, 0], ["Si", "6c", 0, 0, 0.0666], ["Si", "6c", 0, 0, 0.4357], ["Si", "9e", 0.2508, 0, 0.5], ["Si", "18f", 0.021, 0.858, 0.1096], ["Si", "18f", 0.0241, 0.1649, 0.6074], ["Si", "18f", 0.0626, 0.2436, 0.1891], ["Si", "18f", 0.0625, 0.8193, 0.6861], ["Si", "18f", 0.0866, 0.5424, 0.4766], ["Si", "18f", 0.0871, 0.5437, 0.9801]], "relaxed_in": "r²SCAN", "starting_structure": "a calculated one from the Materials Project"}, "values": {"sites": {"Au": {"isomer_shift_mm_per_s": null, "quadrupole_splitting_mm_per_s": 0.24, "Vzz_1e21_V_per_m2": 2.29, "asymmetry": 0.16, "Vzz_axis": "at 54° to its shortest bond (to Si)"}}}, "ground_state": {"method": "r²SCAN", "program": "dft", "energy_above_hull_meV_per_atom": 25, "magnetic_order": "none"}, "notes_on_the_results": {"notes": ["The parameters are for atoms at rest. Velocities are for the γ ray of 77.3 keV. The splitting has the sign of eQVzz, for the ground level's tabulated quadrupole moment Q of +547 mb (Stone, IAEA, INDC(NDS)-0833, 2021).", "At Au the isomer shift comes out as +3.82 mm/s.", "By Löwdin's projections in the DFT code, Au's d orbitals hold 9.55 electrons, and dxy + dx²−y² − (dxz + dyz)/2 − dz² is 0.00, with z along the axis of Vzz. These counts move charge from anions to cations, so they compare only between sites with like neighbours, and to about 0.03 electron. A positive imbalance makes Vzz more positive, but uneven p orbitals, which aren't counted, often outweigh it.", "The isomer shift is against a source in Pt, from the density at the nucleus by a straight line that is fitted to the measured shifts of 12 sites. It misses those by nearly a fifth of their range, so the shift isn't given as a value."]}, "run_times": {"this_property": ["r²SCAN single point with electric field gradients (54 atoms, 108 k-points): 5.0 min on 4 vCPUs (Intel Xeon).", "r²SCAN single point with electric field gradients on a coarser k-mesh as a check (54 atoms, 54 k-points): 3.0 min on 4 vCPUs (Intel Xeon).", "r²SCAN single point (54 atoms, 108 k-points): 1.7 min on 16 vCPUs (Intel Xeon).", "Together these used 59 vCPU-minutes."]}}